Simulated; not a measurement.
{"formula": "PbSCl", "space_group": "C2/m", "property": "electric field gradients and quadrupole couplings", "method": {"name": "r²SCAN+rVV10", "program": "dft", "known_error": "In our tests on 74 crystals, 83 quadrupole couplings of various elements lay typically 10% from the measured ones, and within 25% four times in five, though small ones can be far off."}, "notes": ["The gradients are for atoms at rest. Vzz is the tensor's principal value of largest size. A coupling is the size of eQVzz/h, for the isotope's tabulated quadrupole moment Q (Stone, IAEA, INDC(NDS)-0833, 2021).", "Spin–orbit coupling is left out, which can move the gradients at and beside Pb. In our tests it moved some heavy elements' by next to nothing, and Bi's in Bi₂Se₃ by over half.", "We haven't compared a gradient at Pb with measurement, so the known error doesn't cover it.", "The remaining notes are on the crystal's structure and ground state.", "Without spin–orbit coupling, the gap in r²SCAN+rVV10 of a compound of Pb, Bi or Po can be far wider than the real one, as it is in PbTe and Bi₂Te₃.", "With spin–orbit coupling a gap in r²SCAN+rVV10 is usually too narrow, so it needn't be nearer the real one than the gap without."], "caution": "Some of these results are doubtful; see the notes after them.", "values": {"sites": {"Pb": {"Vzz_1e21_V_per_m2": 6.96, "asymmetry": 0.25}, "S": {"Vzz_1e21_V_per_m2": 23.2, "asymmetry": 0.02, "isotope": "33S", "quadrupole_coupling_size_MHz": 38.9, "highest_NQR_line_MHz": 19.5}, "Cl": {"Vzz_1e21_V_per_m2": 2.96, "asymmetry": 0.97, "isotope": "35Cl", "quadrupole_coupling_size_MHz": 5.85, "highest_NQR_line_MHz": 3.35}}}, "structure": {"cell": {"a": 9.436, "b": 4.451, "c": 7.95, "beta": 95.44}, "sites": [["Pb", "4i", 0.1734, 0, 0.249], ["S", "4i", 0.3976, 0, 0.535], ["Cl", "4i", 0.137, 0, 0.8456]], "relaxed_in": "r²SCAN+rVV10", "starting_structure": "a calculated one, made by putting other elements into a structure from the Materials Project or the Crystallography Open Database and relaxing it with the learned potential PET-OMat"}, "ground_state": {"method": "r²SCAN+rVV10", "program": "dft", "energy_above_hull_meV_per_atom": 36, "magnetic_order": "none"}, "notes_on_the_results": {"notes": ["By Löwdin's projections, Cl's p orbital along the axis of Vzz holds 1.78 electrons, and the two across it 1.85 each on average. These counts move charge from anions to cations, so they compare only between sites with like neighbours, and to about 0.03 electron. In our tests an imbalance of under 0.2 electron followed the gradient poorly.", "Where the asymmetry is near 1, Vzz's sign and axis say little."]}, "run_times": {"this_property": ["r²SCAN+rVV10 single point with electric field gradients (6 atoms, 240 k-points): 20 s on 4 vCPUs (Intel Xeon).", "r²SCAN+rVV10 single point (6 atoms, 240 k-points): 23 s on 4 vCPUs (Intel Xeon).", "Together these used 2.9 vCPU-minutes."]}}